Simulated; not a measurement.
{"formula": "LiVO2", "space_group": "R-3m", "property": "relaxed structure and ground state", "method": {"name": "vdW-DF3-opt2", "program": "VASP 6.6.1", "in_general": "The crystal is relaxed with density functional theory in VASP, a plane-wave PAW code, using vdW-DF3-opt2, a nonlocal van der Waals functional, with spin. DFT starts from a learned potential's guess (PET-MAD or PET-OMat) where that lies near the starting structure, and from the starting structure too where the guess goes far. A few collinear magnetic orders are tried wherever a moment survives, and the relaxation keeps the starting symmetry unless such an order lowers it. All this is at 0 K, for perfectly ordered crystals, without zero-point energy, spin–orbit coupling or a Hubbard U. VASP gives the energies, forces and stresses, and our own optimiser moves the atoms and the cell, with the stress corrected for the finite cutoff.", "caveats": ["This functional's exchange is a GGA's, which makes a magnetic insulator's gap far too narrow, or closes it. In our test rev-vdW-DF2 gave NiCl₂ 1.0 eV, where HSE06 gave 4.2.", "The ground state's runs didn't search the filling of the open d or f shell, so a state of lower energy, perhaps with a gap, may have been missed."]}, "notes": ["This functional's exchange is a GGA's, which makes a magnetic insulator's gap far too narrow, or closes it. In our test rev-vdW-DF2 gave NiCl₂ 1.0 eV, where HSE06 gave 4.2."], "caution": "Some of these results are doubtful; see the notes after them.", "values": {"volume_Å3_per_atom": 8.53, "density_g_per_cm3": 4.37, "formation_energy_eV_per_atom": -2.441, "band_gap_eV": 0.0, "magnetic_order": "antiferromagnetic", "net_spin_moment_μB_per_formula_unit": 0.0, "largest_atomic_spin_moment_μB": 1.12}, "structure": {"cell": {"a": 2.831, "c": 14.748}, "sites": [["Li", "3a", 0, 0, 0], ["V", "3b", 0, 0, 0.5], ["O", "6c", 0, 0, 0.2461]], "relaxed_in": "vdW-DF3-opt2", "starting_structure": "a calculated one from the Materials Project", "before_relaxation": {"space_group": "R-3m", "cell": {"a": 2.888, "c": 14.577}, "sites": [["Li", "3a", 0, 0, 0], ["V", "3b", 0, 0, 0.5], ["O", "6c", 0, 0, 0.2451]]}}, "notes_on_the_results": {"notes": ["Relaxed LiVO₂: space group R-3m, 4 atoms in the primitive cell, 8.53 Å³ per atom, 4.37 g/cm³", "Neighbours: Li has 6 O at 2.08 Å [LiO₆ octahedron, angles 86 to 94°]. V has 6 O at 2.01 Å [VO₆ octahedron]. O has 3 V at 2.01 Å and 3 Li at 2.08 Å. The shortest Li–Li distance is 2.83 Å, V–V 2.83 Å and Li–V 2.95 Å.", "Formation energy: −2.441 eV per atom, from bcc Li (space group Im-3m), bcc V (space group Im-3m) and O₂ molecules.", "Magnetism: antiferromagnetic, with no net moment. Spins are opposed in 2/3 of the V–V pairs at 2.83 Å. The moments within atomic spheres, whose radii are about 0.4 of each atom's shortest bond and so grow with it, are V ±1.12 μB.", "This is the lowest state found from 16 collinear starts. On one structure close to the final one, rougher runs with fewer k-points give the states these energies in meV per V, by the share of V–V pairs that are opposed: this order (2/3 at 2.83 Å, 1/3 at 4.90 Å and 2/3 at 5.18 Å), −80; 2/3 at 2.83 Å, 2/3 at 4.90 Å and 1/3 at 5.18 Å, −71; 2/3 at 2.83 Å, 2/3 at 4.90 Å and 2/3 at 5.18 Å, −71; parallel (0.7 μB on V), 0. With each relaxed and with the full k-points, this state lies 63 meV per V below the state without moments. The list leaves out further states, from +1.1 up.", "By our own fit to the orders' energies, the V–V pairs at 2.83 Å favour opposed spins, yet this order has 1/3 of them parallel. So a non-collinear order, which this search leaves out, is likely to be lower on the undistorted crystal, although this order's distortion can make up for that.", "This order strains the crystal by up to 1.0% and shifts atoms by up to 0.04 Å, which is averaged out in the structure above. Before that averaging, V has 6 O (2 at 1.98, 2 at 2.01 and 2 at 2.04 Å).", "Band gap (vdW-DF3-opt2): none, so it is a metal. The density of states at the Fermi level, averaged over about 0.1 eV, is 0.41 per eV per atom."]}, "run_times": {"this_calculation": ["VASP, vdW-DF3-opt2 single point, 20 runs: from 18 s (4 atoms, 256 k-points, spin-polarised, light settings) to 5.0 min (8 atoms, 616 k-points, spin-polarised) on 16 vCPUs, summing to 21 min.", "VASP, vdW-DF3-opt2 single point, 3 runs (16 atoms, spin-polarised): from 79 s (100 k-points, light settings) to 4.3 min (336 k-points) on 32 vCPUs, summing to 7.0 min.", "The learned potential PET-OMat, finite-difference Hessian to precondition DFT's relaxation, 10 runs: from 9 s to 15 s (both of those: 4 atoms) on 4 vCPUs (AMD EPYC), summing to 2.1 min.", "VASP, vdW-DF3-opt2 relaxation, 9 runs (spin-polarised): from 2.0 min (4 atoms, 578 k-points, 3 steps) to 41 min (4 atoms, 4,000 k-points, 9 steps) on 16 vCPUs, summing to 94 min.", "VASP, vdW-DF3-opt2 relaxation (16 atoms, 144 k-points, spin-polarised, 5 steps): 9.2 min on 32 vCPUs (AMD EPYC).", "VASP, vdW-DF3-opt2 single point with band energies (16 atoms, 336 k-points, bands at 260 k-points, spin-polarised): 9.8 min on 32 vCPUs (AMD EPYC).", "Together these used 45 vCPU-hours."]}}